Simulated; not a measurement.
{"formula": "HfGeCl6", "space_group": "P-31c", "property": "band gap under pressure", "method": {"name": "r²SCAN+rVV10, from cells of slightly less and more volume with the shape and atoms relaxed, at 0 K", "program": "dft", "known_error": "In our tests of r²SCAN on nine mostly stiff crystals without moments, the gap's dE/d ln V was on average 1.0 eV from the measured one and its dE/dP 7 meV per GPa, though a soft crystal's error per GPa can be many times that."}, "notes": ["Its molecules, chains or layers are only weakly bound to one another, so the modulus, and any slope per GPa, is rough.", "The slopes leave out spin–orbit coupling, which can change them.", "The remaining notes are on the crystal's structure and ground state.", "The gap of a halide in r²SCAN+rVV10 is typically 25 to 35% too narrow, by our tests."], "values": {"gap_slope_with_pressure_meV_per_GPa": -135, "gap_slope_with_log_volume_eV": 2.02, "least_direct_gap_slope_with_log_volume_eV": 1.43, "hydrostatic_bulk_modulus_GPa": 15.0}, "structure": {"cell": {"a": 6.539, "c": 11.545}, "sites": [["Hf", "2c", "1/3", "2/3", 0.25], ["Ge", "2a", 0, 0, 0.25], ["Cl", "12i", 0.0299, 0.3551, 0.1279]], "relaxed_in": "r²SCAN+rVV10", "starting_structure": "a guess, made by putting other elements into another crystal's structure, and relaxing or resizing it with learned potentials"}, "ground_state": {"method": "r²SCAN+rVV10", "program": "dft", "energy_above_hull_meV_per_atom": 0, "band_gap_eV": 3.56, "band_gap_with_spin_orbit_eV": 3.47, "magnetic_order": "none"}, "notes_on_the_results": {"notes": ["With 2% less and more volume (steps of 0.02 in ln V), and the shape and atoms relaxed, the pressure changes by +0.33 and −0.27 GPa, which is a bulk modulus of 15.0 GPa. Each 1% of volume changes a by 0.21% and c by 0.58%.", "The r²SCAN+rVV10 gap changes by −42 meV when squeezed and by +39 meV when stretched, so dE/d ln V is 2.02 eV and dE/dP is −134.7 meV per GPa.", "The least direct gap changes by −30 meV when squeezed and by +27 meV when stretched, so its dE/d ln V is 1.43 eV and its dE/dP is −95.5 meV per GPa."]}, "run_times": {"this_property": ["r²SCAN+rVV10 relaxation in a fixed cell, 5 runs (16 atoms, 144 k-points): from 9 s (1 step) to 43 s (4 steps) on 16 vCPUs (Intel Xeon), summing to 96 s.", "r²SCAN+rVV10 single point with band energies, 3 runs (16 atoms, 32 k-points, bands at 23 k-points): 7 to 9 s each on 16 vCPUs (Intel Xeon), summing to 24 s.", "Together these used 32 vCPU-minutes."]}}